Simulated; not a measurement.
{"formula": "La6Ge2Bi", "space_group": "Immm", "property": "magnetic ground state among collinear orders", "method": {"name": "r²SCAN", "program": "dft", "known_error": "On metals with no moment on V to Ni or in an f shell in our tests, it told rightly whether a magnet has a net moment or is an antiferromagnet in 4 of 7, gave moments to 7 of 18 that have no magnetic order, and made weak magnets' moments several times too large. Its competing phases and elements may have used any of our builds. Put on one zero, their energies agreed within 0.13 meV per atom in nine of ten, but about one magnetic run in fifty ended in another state."}, "notes": ["The moments are spins alone, and a site's is that within a sphere whose radius is about 0.4 of its atom's shortest bond.", "A label such as La1 counts that element's sites, in the structure's order.", "The values with spin–orbit coupling rest on a further run, with no atom moved and the spins started along c. All the others leave it out.", "The polarisation is averaged over about 0.1 eV."], "caution": "Some of these results are doubtful; see the notes after them.", "structure": {"cell": {"a": 9.89, "b": 10.329, "c": 11.237}, "sites": [["La", "8l", 0, 0.2924, 0.2392], ["La", "8m", 0.2088, 0, 0.1818], ["La", "8n", 0.281, 0.3057, 0], ["Ge", "4g", 0, 0.1247, 0], ["Ge", "4i", 0, 0, 0.3852], ["Bi", "2b", 0, 0.5, 0.5], ["Bi", "2d", 0.5, 0, 0.5]], "relaxed_in": "r²SCAN", "starting_structure": "a calculated one from the Alexandria database"}, "values": {"magnetic_order": "ferromagnetic", "kind_of_order_is_decided_in_this_method": false, "net_moment_μB_per_formula_unit": 2.84, "magnetisation_T": 0.12, "site_moments_μB": {"La1": 0.24, "La2": 0.14, "La3": 0.23, "Bi1": -0.09}, "spin_polarisation_at_fermi_level_percent": 33, "with_spin_orbit": {"sizes_of_spin_moments_μB": {"La": {"from": 0.14, "to": 0.24}}, "net_spin_moment_μB_per_formula_unit": 2.83}, "without_it_on_the_same_k_points": {"sizes_of_spin_moments_μB": {"La": {"from": 0.14, "to": 0.24}}, "net_spin_moment_μB_per_formula_unit": 2.83}, "list_of_orders": [{"order": "parallel spins", "energy_meV_per_magnetic_atom": 0}, {"order": "spins opposed in half of the La1–La3 pairs at 3.87 Å and half of the La1–La1 pairs at 5.03 Å", "energy_meV_per_magnetic_atom": 1.6}, {"order": "spins opposed in all of the La1–La3 pairs at 3.87 Å and all of the La1–La1 pairs at 5.03 Å", "energy_meV_per_magnetic_atom": 2.5}]}, "ground_state": {"method": "r²SCAN", "program": "dft", "energy_above_hull_meV_per_atom": 94}, "notes_on_the_results": {"notes": ["By their coarse meshes of k-points, the list's energies can be several meV off.", "The magnetic order is undecided, since the lowest states are too close to rank with confidence. One of them has opposed spins and no net moment, and the values are for another. DFT often gives a metal weak moments that the real one lacks, so this one's may not be real.", "No state is clearly lower than this one, of those found from 26 collinear starts. The list's distances and energies, per La, are from rougher runs with fewer k-points, on the structure relaxed from parallel spins. With the two compared states relaxed and with the full k-points, the best other state lies 0.2 meV per La lower. That is so slight that parallel spins are shown by convention. The list leaves out further states, from +9.3 up."]}}